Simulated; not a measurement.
{"formula": "Fr4Ca3Br10", "space_group": "I4/mmm", "property": "electric field gradients and quadrupole couplings", "method": {"name": "r²SCAN+rVV10", "program": "dft", "known_error": "In our tests on 74 crystals, 83 quadrupole couplings of various elements lay typically 10% from the measured ones, and within 25% four times in five, though small ones can be far off."}, "notes": ["The gradients are for atoms at rest. Vzz is the tensor's principal value of largest size. A coupling is the size of eQVzz/h, for the isotope's tabulated quadrupole moment Q (Stone, IAEA, INDC(NDS)-0833, 2021). A site's number counts its element's sites in the structure's order.", "We haven't compared a gradient at Fr1 and Fr2 with measurement, so the known error doesn't cover it.", "The values leave out spin–orbit coupling.", "The remaining notes are on the crystal's structure and ground state.", "Nearly all the compounds of Fr from which the hull is built are copies of like elements' compounds, so a missing competing phase is likelier than usual.", "The gap of a halide in r²SCAN+rVV10 is typically 25 to 35% too narrow, by our tests."], "values": {"sites": {"Fr1": {"Vzz_1e21_V_per_m2": -5.1, "asymmetry": 0.0}, "Fr2": {"Vzz_1e21_V_per_m2": 1.1, "asymmetry": 0.0}, "Ca1": {"Vzz_1e21_V_per_m2": 0.0}, "Ca2": {"Vzz_1e21_V_per_m2": -0.35, "asymmetry": 0.0, "isotope": "43Ca", "quadrupole_coupling_size_MHz": 0.341, "highest_NQR_line_MHz": 0.073}, "Br1": {"Vzz_1e21_V_per_m2": 7.84, "asymmetry": 0.06, "Vzz_axis": "at right angles to c (towards a neighbouring Ca)", "isotope": "79Br", "quadrupole_coupling_size_MHz": 58.5, "highest_NQR_line_MHz": 29.3}, "Br2": {"Vzz_1e21_V_per_m2": 8.35, "asymmetry": 0.0, "Vzz_axis": "along c (towards a neighbouring Ca)", "isotope": "79Br", "quadrupole_coupling_size_MHz": 62.3, "highest_NQR_line_MHz": 31.2}, "Br3": {"Vzz_1e21_V_per_m2": 3.47, "asymmetry": 0.0, "Vzz_axis": "along c (towards a neighbouring Ca)", "isotope": "79Br", "quadrupole_coupling_size_MHz": 25.9, "highest_NQR_line_MHz": 13.0}, "Br4": {"Vzz_1e21_V_per_m2": 7.75, "asymmetry": 0.15, "Vzz_axis": "at right angles to c (towards a neighbouring Ca)", "isotope": "79Br", "quadrupole_coupling_size_MHz": 57.9, "highest_NQR_line_MHz": 29.0}}}, "structure": {"cell": {"a": 5.663, "c": 40.749}, "sites": [["Fr", "4e", 0, 0, 0.2993], ["Fr", "4e", 0, 0, 0.4317], ["Ca", "2a", 0, 0, 0], ["Ca", "4e", 0, 0, 0.1403], ["Br", "4c", 0, 0.5, 0], ["Br", "4e", 0, 0, 0.0698], ["Br", "4e", 0, 0, 0.21], ["Br", "8g", 0, 0.5, 0.1373]], "relaxed_in": "r²SCAN+rVV10", "starting_structure": "a guess, made by putting other elements into another crystal's structure, with its cell estimated from like compounds, by learned potentials and a fit to DFT's volumes"}, "ground_state": {"method": "r²SCAN+rVV10", "program": "dft", "energy_above_hull_meV_per_atom": 2, "magnetic_order": "none"}, "notes_on_the_results": {"notes": ["By Löwdin's projections, Br1's p orbital along the axis of Vzz holds 1.80 electrons, and the two across it 1.90 each on average; Br2's p orbital along the axis of Vzz holds 1.80 electrons, and the two across it 1.90 each on average; Br4's p orbital along the axis of Vzz holds 1.80 electrons, and the two across it 1.90 each on average. These counts move charge from anions to cations, so they compare only between sites with like neighbours, and to about 0.03 electron. In our tests an imbalance of under 0.2 electron followed the gradient poorly.", "At Ca1, Vzz is under 0.005 in size, and is counted as zero."]}, "run_times": {"this_property": ["r²SCAN+rVV10 single point with electric field gradients (17 atoms, 81 k-points): 22 s on 16 vCPUs (Intel Xeon).", "r²SCAN+rVV10 single point (17 atoms, 81 k-points): 25 s on 16 vCPUs (Intel Xeon).", "Together these used 13 vCPU-minutes."]}}